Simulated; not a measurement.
{"formula": "NpTeO6", "space_group": "R-3", "property": "electric field gradients and quadrupole couplings", "method": {"name": "r²SCAN", "program": "dft", "known_error": "In our tests on 74 crystals, none a known magnet or with a U, 83 quadrupole couplings lay typically 10% from the measured ones, but small ones can be far off, and in four salts with nearly degenerate d orbitals Fe's Mössbauer splittings were mostly 1.6 to 3 times too large."}, "notes": ["The gradients are for atoms at rest. Vzz is the tensor's principal value of largest size. A coupling is the size of eQVzz/h, for the isotope's tabulated quadrupole moment Q (Stone, IAEA, INDC(NDS)-0833, 2021).", "Spin–orbit coupling is left out, which can move the gradients at and beside Np and Te. In our tests it moved some heavy elements' by next to nothing, and Bi's in Bi₂Se₃ by over half.", "The gradients are those of the magnetic state, whose order, uneven filling of the orbitals or slight distortion can give a site a gradient or an asymmetry that the structure's symmetry forbids. Where it makes a site's atoms differ, the largest is given. An NQR line leaves out the hyperfine field of that order, which would split it.", "The remaining notes are on the crystal's structure and ground state.", "A partly filled 5f shell has several states in r²SCAN, and a calculation can end in one that is up to 0.1 eV per atom above the lowest, with another gap and another ranking of the magnetic orders.", "The ground state's moments on neptunium are the spins alone, without the orbital moments that spin–orbit coupling brings. The real moments on neptunium, and their order, may be quite different, or they may vanish.", "r²SCAN puts the filled 5f levels of neptunium too high and the empty ones too low, so the real gap may be much wider than r²SCAN's, as it was by 1.5 to 2 eV in our tests of three dioxides.", "With spin–orbit coupling a gap in r²SCAN is usually too narrow, so it needn't be nearer the real one than the gap without.", "r²SCAN can choose the wrong magnetic order, or give one to a crystal that really has none."], "values": {"sites": {"Np": {"Vzz_1e21_V_per_m2": null}, "Te": {"Vzz_1e21_V_per_m2": -0.76, "asymmetry": 0.0}, "O": {"Vzz_1e21_V_per_m2": 11.7, "asymmetry": 0.17, "Vzz_axis": "towards a neighbouring Te", "isotope": "17O", "quadrupole_coupling_size_MHz": 7.26, "highest_NQR_line_MHz": 2.17}}}, "structure": {"cell": {"a": 5.31, "c": 13.77}, "sites": [["Np", "3a", 0, 0, 0], ["Te", "3b", 0, 0, 0.5], ["O", "18f", 0.0127, 0.4071, 0.247]], "relaxed_in": "r²SCAN", "starting_structure": "a guess, made by putting other elements into another crystal's structure, and relaxing or resizing it with learned potentials"}, "ground_state": {"method": "r²SCAN", "program": "dft", "energy_above_hull_meV_per_atom": 9, "magnetic_order": "antiferromagnetic"}, "notes_on_the_results": {"notes": ["In 10²¹ V/m², Vzz comes out as −15.8 (asymmetry 0.00) at Np. That isn't given as a value, since the f shell may be partly filled, and this calculation can't be relied on for which of its orbitals are filled.", "By Löwdin's projections, O's p orbital along the axis of Vzz holds 1.42 electrons, and the two across it 1.71 each on average. These counts move charge from anions to cations, so they compare only between sites with like neighbours, and to about 0.03 electron. In our tests such counts followed large changes of a gradient, but not always those of about 10%."]}, "run_times": {"this_property": ["r²SCAN single point with electric field gradients (16 atoms, 196 k-points, spin-polarised): 11 s on 16 vCPUs (AMD EPYC).", "r²SCAN single point (16 atoms, 196 k-points, spin-polarised): 10 s on 16 vCPUs (AMD EPYC).", "Together these used 5.6 vCPU-minutes."]}}